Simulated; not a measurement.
{"formula": "WPd2Pt3", "space_group": "P2/m", "property": "plasma frequency and Fermi velocity", "method": {"name": "r²SCAN", "program": "The DFT code and BoltzTraP2 26.3.1", "known_error": "In our tests on 28 metals, its plasma frequencies missed the measured ones by 13% in the median and were mostly too high, most of all in the magnets Fe and FeSn, at 1.7 and 2.6 times the measured."}, "notes": ["BoltzTraP2 interpolated the bands from 4392 irreducible k-points. The sums over the Fermi surface are at 300 K, without spin–orbit coupling. The plasma frequency is Drude's, unscreened. All electrons are taken to have one mean free path λ, which isn't calculated. Correlations that make electrons heavier are left out."], "structure": {"cell": {"a": 4.843, "b": 2.768, "c": 6.771, "beta": 91}, "sites": [["W", "1a", 0, 0, 0], ["Pd", "2m", 0.3305, 0, 0.3307], ["Pt", "1e", 0.5, 0.5, 0], ["Pt", "2n", 0.1577, 0.5, 0.6745]], "relaxed_in": "r²SCAN", "starting_structure": "a calculated one from the Alexandria database"}, "values": {"plasma_frequency_eV": 5.57, "rms_fermi_velocity_1e5_m_per_s": 4.9, "resistivity_times_mean_free_path_1e-16_ohm_m2": 8.5, "lowest_plasma_frequency_eV": 3.45, "highest_plasma_frequency_eV": 7.26, "resistivity_times_mean_free_path_along_best_axis_1e-16_ohm_m2": 5.23, "resistivity_times_mean_free_path_along_worst_axis_1e-16_ohm_m2": 18.2}, "ground_state": {"method": "r²SCAN", "program": "dft", "energy_above_hull_meV_per_atom": 46, "magnetic_order": "none"}, "notes_on_the_results": {"notes": ["The plasma frequency is 7.26 eV along b, 5.34 at 2° from a and 3.45 at 2° from the normal to the ab plane, with a root mean square of 5.57. On their own k-mesh, these sums have 0.75 states per eV and atom at the Fermi level.", "The resistivity times λ is 5.23 × 10⁻¹⁶ Ω m² along b, 9.37 at 2° from a and 18.2 at 2° from the normal to the ab plane, with a harmonic mean of 8.50."]}, "run_times": {"this_property": ["r²SCAN single point with band energies (6 atoms, 448 k-points, bands at 216 k-points): 25 s on 4 vCPUs (Intel Xeon).", "r²SCAN single point with band energies, 10 runs (6 atoms, 448 k-points): from 6 s (bands at 794 k-points) to 15 s (bands at 320 k-points) on 16 vCPUs, summing to 95 s.", "BoltzTraP2, band interpolation and Boltzmann transport, 3 runs (6 atoms, 11 bands): from 9 s (216 irreducible k-points) to 18 s (1,588 irreducible k-points) on 4 vCPUs (AMD EPYC), summing to 38 s.", "BoltzTraP2, band interpolation and Boltzmann transport (6 atoms, 11 bands, 4,392 irreducible k-points): 48 s on 32 vCPUs (AMD EPYC).", "Together these used 55 vCPU-minutes."]}}